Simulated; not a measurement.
{"formula": "SrInF5", "space_group": "C2/c", "property": "orbital make-up of the electronic states", "method": {"name": "r²SCAN, with Löwdin's projections of the states", "program": "our DFT code", "known_error": "In our tests on 61 crystals, our DFT code and VASP agreed within 0.05 eV on a centre and 1 point on a share nine times in ten, but another choice of orbitals often changes a share by 10 to 60% of itself, and typically moves a centre by 0.1 eV, or by 0.3 for an early metal's d and 0.7 for a metal's p."}, "notes": ["Our DFT code projects the states on free atoms' orbitals, made orthogonal by Löwdin's method, and our own script averages over energy, so counts and shares are approximate.", "A shell's centre is the mean energy of the middle 80% of its filled states, over all its element's atoms, and its marks are the means around their 10% and 90% points. Its count includes its share of the bonds, so a formally empty shell has one too.", "What a shell has below the lowest energy that is counted, as in the 2s bands of N, O and F, is left out, so its count can be short.", "Energies are from the valence-band top, and states are counted down to −12 eV, or −17 for In 5s. A shell may have gaps between its marks, so its centre is a mean and needn't be a level. Weight in a distant band can pull a mark far out, and the centre too.", "The shares of the highest filled and the lowest empty state are means over any states that are degenerate with them. Those within 0.3 eV can differ, since a flatter band nearby can outweigh that state.", "The empty d shell of Sr is projected on for the shares, and not for the counts.", "The d shell of Sr is wide enough to take in part of the neighbours' states, so its weight in the filled states can be too high.", "These states are calculated without spin–orbit coupling, which would split In 5p.", "The remaining notes are on the crystal's structure and ground state.", "The gap of a halide in r²SCAN is typically 25 to 35% too narrow, by our tests."], "caution": "Some of these results are doubtful; see the notes after them.", "values": {"filled_shells": {"In 5s": {"electrons_per_atom": 0.4, "centre_eV": -3.89, "lower_mark_eV": -4.3, "upper_mark_eV": -2.5}, "In 5p": {"electrons_per_atom": 0.5, "centre_eV": -2.13, "lower_mark_eV": -3.4, "upper_mark_eV": -0.9}, "F 2p": {"electrons_per_atom": 5.7, "centre_eV": -1.05, "lower_mark_eV": -2.8, "upper_mark_eV": -0.2}}, "shares_within_0.3_eV_of_the_valence_band_top_percent": {"F 2p": 97, "Sr 4d": 1, "the rest": 2}, "shares_within_0.3_eV_of_the_conduction_band_bottom_percent": {"In 5s": 40, "F 2p": 11, "In 5p": 1, "the rest": 48}, "shares_of_the_highest_filled_state_percent": {"F 2p": 99, "the rest": 1}, "shares_of_the_lowest_empty_state_percent": {"In 5s": 38, "F 2p": 9, "the rest": 53}}, "structure": {"cell": {"a": 9.679, "b": 6.948, "c": 8.185, "beta": 115.09}, "sites": [["Sr", "4e", 0, 0.4575, 0.25], ["In", "4a", 0, 0, 0], ["F", "4e", 0, 0.0839, 0.25], ["F", "8f", 0.0089, 0.2977, 0.9716], ["F", "8f", 0.2307, 0.0175, 0.6183]], "relaxed_in": "r²SCAN", "starting_structure": "a calculated one from the Alexandria database"}, "ground_state": {"method": "r²SCAN", "program": "our DFT code", "energy_above_hull_meV_per_atom": 47, "magnetic_order": "none"}, "notes_on_the_results": {"notes": ["The rest of the states lies in shells that aren't named, such as most elements' outer s, or in no orbital, as between the atoms. At the conduction-band bottom it is so large that the named shells are a poor description. Most metals' empty p shells aren't projected on, so their neighbours' counts and shares take in part of that weight."]}, "run_times": {"this_property": ["Our DFT code, r²SCAN single point with density of states, 2 runs (14 atoms, 100 k-points, 800-point k-mesh for the density of states): 24 to 76 s each on 16 vCPUs.", "Of these, the runs added for the analysis of the shells (methods run: r²SCAN) used 6.4 vCPU-minutes.", "Of these, the runs added for the analysis of the band edges (methods run: r²SCAN) used 20 vCPU-minutes.", "A calculation may also rest on runs that weren't added for it."]}}